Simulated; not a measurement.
{"formula": "SrDy2Al2O7", "space_group": "I4/mmm", "property": "large polarons", "method": {"name": "r²SCAN, by Fröhlich's model and Feynman's solution of it, from the band masses, the Born charges and the vibrations at Γ", "program": "our DFT code", "known_error": "In our tests on six simple semiconductors and halides, the electrons' coupling lay within 20% of the value that follows from measurements in five (listed by Devreese, arXiv:cond-mat/0004497) and was half of it in CuCl (whose measured phonon we took from memory), and holes, edges of d or f bands and compounds of Pb, Bi or Po weren't tested; none of those tests used our PAW files with 4f in the core."}, "notes": ["With 4f held in the core, the band edges are those of the other electrons, and the real crystal may have a 4f level between them.", "Masses are in electron masses, at the polar phonons' energy from each band edge, and α is the Fröhlich coupling. The model leaves out short-range forces, which can trap a carrier whatever its α.", "Here k is in the reciprocal vectors of the cell that is given.", "The remaining notes are on the crystal's structure and ground state.", "Dy is calculated as trivalent, with its 4f electrons held in the core, so their moment and levels are left out. Its PAW file is pslibrary's, regenerated with an added f projector that was set by agreement with VASP.", "The gap in r²SCAN is usually too narrow, but the 4f levels that are left out, above all Pr's and Tb's, can really lie inside a wide gap, and make the real one narrower still."], "values": {"electron_frohlich_coupling": 2.46, "electron_polaron_binding_meV": 165, "electron_polaron_mass_m_e": 0.97, "hole_frohlich_coupling": 4.19, "hole_polaron_binding_meV": 283, "hole_polaron_mass_m_e": 5.3, "mean_longitudinal_polar_phonon_meV": 64}, "structure": {"cell": {"a": 3.689, "c": 19.473}, "sites": [["Sr", "2a", 0, 0, 0], ["Dy", "4e", 0, 0, 0.1816], ["Al", "4e", 0, 0, 0.4036], ["O", "2b", 0, 0, 0.5], ["O", "4e", 0, 0, 0.2952], ["O", "8g", 0, 0.5, 0.1059]], "relaxed_in": "r²SCAN", "starting_structure": "a calculated one from the Open Quantum Materials Database"}, "ground_state": {"method": "r²SCAN", "program": "our DFT code", "energy_above_hull_meV_per_atom": 0, "magnetic_order_without_4f_moments": "none"}, "notes_on_the_results": {"notes": ["ε∞ is 3.83 and ε₀ is 23.0, and 1/ε∞ − 1/ε₀, as a mean over directions, is 0.217. The longitudinal polar modes that screen most lie between 31 and 100 meV. One mean stands for them only roughly.", "Electrons, at the zone-boundary point k = (0, 0, 1): the conductivity mass is 0.59, and α uses ⟨√m⟩² = 0.58. Summed over the polar modes, α is 2.46, and with a mean phonon of 65 meV the length √(ħ/2mω) is 10.1 Å. The polaron is bound by 165 meV, and its mass is 0.97.", "Holes, at the zone-boundary point k = (0.5, 0.5, 0): the conductivity mass is 1.5, and α uses ⟨√m⟩² = 1.6. Summed over the polar modes, α is 4.19, and with a mean phonon of 64 meV the length √(ħ/2mω) is 6.1 Å. The polaron is bound by 283 meV, and its mass is 5.3. With the band's anisotropy, the coupling adds to the polaron's mass, to first order, as α = 5.04 would in a round band. By direction and band, the masses run from about 0.74 to 6.4 or more, so one mass stands for them only roughly. The band is no ellipsoid, and by a rough estimate its warping could change the polaron's mass by a tenth to a fifth.", "Each band within 0.12 eV of an edge is calculated out to 0.4 Å⁻¹ from it, and interpolated smoothly between the calculated directions. The conductivity mass is from the carriers' mean squared speed in those bands, by Boltzmann's weights. Their kT is set to two fifths of the phonons' energy, so that a parabolic band's current would be carried at that energy.", "For the coupling and the range of masses, a band is taken as a parabola in each direction, which understates α and the polaron's mass where it flattens further out. Where it doesn't reach the phonons' energy, the parabola is fitted where it comes nearest to that, and is rough. In the coupling, a split-off band counts by its Boltzmann factor at 300 K, or is left out if it's over 0.04 eV away and flat in some direction. A polaron's mass is the conductivity mass times the factor that Feynman's whole solution gives for the ellipsoid that best fits its band."]}, "run_times": {"this_property": ["Our DFT code, r²SCAN DFPT Γ-point phonons, permittivity and Born charges with their ground state (12 atoms, 72 k-points, 72-point k-mesh for the field's response in a reduced basis, 400-point k-mesh for the sum of the electric susceptibility): 2.4 min on 16 vCPUs (AMD EPYC).", "Our DFT code, r²SCAN single point with band energies, 2 runs (12 atoms, 72 k-points): 8 s (bands at 42 k-points) and 10 s (bands at 49 k-points) on 4 vCPUs (AMD EPYC).", "Our DFT code, r²SCAN single point with band energies (12 atoms, 72 k-points, bands at 169 k-points): 8 s on 16 vCPUs (Intel Xeon).", "Together these used 41 vCPU-minutes."]}}